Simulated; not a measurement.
{"material": "amorphous Si₆₆La₂₉Sr₅ oxide", "family": "silicate glasses and oxynitrides", "design": {"base": "Si", "second": "Sr", "second_percent": 5, "third": "La", "third_percent": 29, "fourth": null, "fourth_percent": 0, "nitrogen": 0}, "nominal_atomic_percent": {"La": 10.34, "O": 64.35, "Si": 23.53, "Sr": 1.78}, "method": "One cell of this glass, which learned potentials quenched from the melt and DFT then relaxed. One cell's values scatter about the glass's. Springs kept the hot anions from pairing. So fast a quench leaves more disorder than a real glass has, and the composition may really crystallise or unmix. VASP then calculated the cells in r²SCAN+rVV10 at one k-point, without spin. A cell counts as relaxed if no force is over 0.15 eV/Å. A learned potential proposes how the ions follow a strain or a field, and directions in which it slides are pinned. That can leave one cell's modulus a fifth too high. The moduli are Voigt's averages, an upper bound. Neighbours are counted within 1.32 times the cation's usual distance to its three nearest anions, and their means are over the cations. The mean bond length averages each kind of bond's median. The formation energy is from the elements' crystals and molecules, whose runs had their own cutoff and k-meshes, with no correction. The electrons' responses are plain r²SCAN's. The spectrum is of independent electrons on a finer mesh, with the empty bands raised by HSE06's shift. Tauc's line is fitted where α is 30,000 to 200,000 per cm, and no gap is given where it ends well below the cells' lowest transitions. The index is at 633 nm, from ε∞ in a finite field, with that spectrum's dispersion.", "check_against_measurements": {"summary": "Against measurements on dense films and bulk glasses of oxides and oxynitrides, this method's mean error, and its root-mean-square error in a change, were: density 1% low and 5% (45 cases); Young's modulus 18% low and 21% (29 cases); index 1% high and 3% (34 cases); dielectric constant κ 3% low and 37% (76 cases); Tauc gap 13% low and 23% (31 cases, and 1 with no value). Over amorphous materials of all sorts, they were 1% high and 2% for 50 bond lengths, and 1% high and 13% for 53 coordination numbers. No formation energy or thermal conductivity was compared.", "properties": {"density": {"bar": "met", "least_change_taken_as_resolved": "12%"}, "Young's modulus": {"bar": "missed, with an error in a change of 21% (23% among films), against a bar of 11% and 64% for predicting no change", "least_change_taken_as_resolved": "26%"}, "refractive index": {"bar": "missed, with an error in a change of 4.1% among films, against a bar of 3.5% and 19% for predicting no change", "least_change_taken_as_resolved": "7%"}, "dielectric constant κ": {"bar": "missed, with an error in a change of 37% (45% among films), against a bar of 15% and 90% for predicting no change", "least_change_taken_as_resolved": "45%"}, "Tauc gap": {"bar": "missed, with an error in a change of 23%, against a bar of 9% and 39% for predicting no change", "least_change_taken_as_resolved": "26%"}, "mean bond length": {"bar": "missed, with an error in a change of 2.7% among films, against a bar of 2% and 22% for predicting no change", "least_change_taken_as_resolved": "4%"}, "mean coordination number": {"bar": "missed, with an error in a change of 13% (15% among films), against a bar of 10% and 69% for predicting no change", "least_change_taken_as_resolved": "17%"}}}, "atoms_in_the_cell": {"La": 10, "O": 62, "Si": 23, "Sr": 1}, "density_g_per_cm3": 3.811, "youngs_modulus_gpa": 74.329, "mean_coordination": 4.971, "mean_bond_length_angstrom": 2.036, "formation_energy_ev_per_atom": -3.241, "static_dielectric_constant": 9.49, "refractive_index": 1.693, "tauc_gap_ev": 6.604, "bulk_modulus_gpa": 56.515, "shear_modulus_gpa": 29.017, "electronic_dielectric_constant": 2.823, "hse06_gap_between_levels_at_gamma_ev": 5.816, "failures": [], "structure_from_the_learned_potential": {"cubic_cell_side_angstrom": 11.082, "positions_angstrom": {"La": [[10.18, 9.547, 3.795], [4.932, 2.844, 2.012], [4.121, 0.14, 4.614], [2.589, 7.643, 3.234], [10.483, 7.349, 0.869], [2.911, 6.733, 10.281], [9.036, 0.921, 7.567], [6.066, 3.509, 8.445], [9.156, 5.251, 7.249], [8.245, 4.373, 2.592]], "O": [[1.646, 3.583, 8.392], [2.428, 5.945, 7.364], [2.214, 0.207, 1.086], [4.696, 10.726, 8.613], [5.971, 6.31, 11.039], [10.829, 1.734, 8.845], [4.507, 8.771, 4.413], [9.584, 4.749, 4.691], [9.537, 2.321, 3.795], [6.271, 7.515, 2.336], [1.657, 6.097, 4.794], [3.912, 6.652, 1.451], [6.796, 4.727, 6.585], [8.903, 7.501, 2.943], [4.779, 5.205, 4.961], [7.098, 2.339, 3.35], [7.163, 8.708, 4.543], [3.515, 3.596, 6.576], [0.669, 3.084, 4.879], [0.296, 7.35, 9.673], [9.638, 2.94, 6.498], [0.276, 10.493, 5.638], [1.249, 5.588, 0.55], [7.924, 7.875, 10.194], [9.31, 10.195, 9.437], [9.58, 9.619, 1.142], [5.624, 10.012, 6.266], [3.055, 3.584, 0.86], [4.724, 2.436, 4.605], [2.621, 10.517, 7.097], [2.385, 10.157, 3.48], [5.876, 4.956, 2.263], [0.445, 8.06, 2.78], [0.784, 3.619, 2.259], [7.131, 9.653, 8.257], [5.018, 0.361, 2.427], [6.916, 10.022, 1.04], [7.753, 2.211, 9.45], [8.588, 0.946, 0.519], [6.486, 1.136, 7.484], [0.076, 6.839, 6.989], [8.367, 0.014, 2.922], [5.926, 1.124, 0.103], [0.482, 9.302, 7.935], [7.498, 5.384, 9.131], [2.112, 8.635, 0.542], [2.387, 10.608, 9.795], [9.241, 7.969, 8.048], [7.141, 3.245, 0.726], [2.907, 3.988, 3.828], [0.662, 3.094, 10.803], [7.193, 6.104, 4.361], [10.301, 4.397, 8.906], [4.404, 9.945, 0.339], [5.828, 7.25, 6.251], [1.902, 8.323, 5.958], [0.077, 0.205, 2.535], [2.246, 1.608, 3.31], [8.282, 0.612, 5.356], [8.549, 5.824, 0.584], [3.353, 8.412, 8.761], [4.024, 4.657, 8.929]], "Si": [[7.422, 7.495, 3.469], [1.274, 9.717, 6.577], [7.528, 6.272, 10.483], [5.754, 8.633, 5.391], [1.548, 6.727, 6.216], [8.205, 1.327, 3.936], [0.26, 3.223, 9.193], [2.787, 10.036, 0.205], [7.416, 1.917, 10.98], [6.144, 5.787, 5.581], [8.371, 8.965, 9.073], [5.478, 6.337, 1.525], [1.577, 3.103, 3.561], [3.261, 9.979, 8.548], [8.382, 10.628, 1.36], [1.508, 4.01, 0.804], [3.991, 3.789, 5.031], [5.538, 10.865, 1.016], [6.022, 10.716, 7.71], [10.133, 3.275, 5.0], [1.642, 0.22, 2.627], [10.877, 7.879, 8.272], [2.871, 4.437, 7.826]], "Sr": [[11.003, 0.34, 10.82]]}}, "structure_relaxed_by_dft": {"cubic_cell_side_angstrom": 11.071, "positions_angstrom": {"La": [[10.165, 9.55, 3.799], [4.92, 2.829, 2.005], [4.13, 0.138, 4.608], [2.586, 7.645, 3.234], [10.473, 7.344, 0.877], [2.921, 6.729, 10.277], [9.035, 0.912, 7.562], [6.056, 3.523, 8.462], [9.153, 5.249, 7.225], [8.236, 4.35, 2.587]], "O": [[1.65, 3.571, 8.392], [2.417, 5.945, 7.369], [2.219, 0.204, 1.089], [4.682, 10.733, 8.615], [5.979, 6.312, 11.032], [10.823, 1.724, 8.84], [4.499, 8.748, 4.416], [9.597, 4.746, 4.668], [9.525, 2.304, 3.792], [6.285, 7.503, 2.342], [1.654, 6.084, 4.788], [3.916, 6.664, 1.456], [6.792, 4.709, 6.583], [8.914, 7.505, 2.959], [4.78, 5.206, 4.956], [7.088, 2.329, 3.341], [7.162, 8.7, 4.558], [3.507, 3.602, 6.569], [0.676, 3.059, 4.881], [0.248, 7.358, 9.667], [9.617, 2.94, 6.488], [0.261, 10.497, 5.631], [1.245, 5.593, 0.553], [7.952, 7.857, 10.189], [9.31, 10.183, 9.429], [9.589, 9.608, 1.132], [5.608, 9.998, 6.275], [3.052, 3.586, 0.852], [4.72, 2.433, 4.597], [2.62, 10.517, 7.078], [2.376, 10.154, 3.494], [5.869, 4.945, 2.266], [0.448, 8.078, 2.782], [0.777, 3.625, 2.263], [7.108, 9.655, 8.278], [5.023, 0.34, 2.418], [6.917, 9.987, 1.02], [7.761, 2.206, 9.43], [8.577, 0.942, 0.519], [6.476, 1.147, 7.474], [0.069, 6.841, 6.977], [8.346, 11.069, 2.914], [5.926, 1.099, 0.084], [0.484, 9.302, 7.925], [7.51, 5.381, 9.123], [2.095, 8.626, 0.537], [2.371, 10.609, 9.78], [9.212, 7.985, 7.996], [7.107, 3.24, 0.708], [2.909, 3.997, 3.821], [0.642, 3.099, 10.801], [7.206, 6.096, 4.373], [10.297, 4.398, 8.883], [4.396, 9.919, 0.323], [5.828, 7.239, 6.267], [1.893, 8.32, 5.946], [0.072, 0.229, 2.533], [2.261, 1.618, 3.295], [8.277, 0.583, 5.347], [8.549, 5.805, 0.603], [3.336, 8.411, 8.749], [4.017, 4.656, 8.933]], "Si": [[7.429, 7.49, 3.481], [1.271, 9.719, 6.563], [7.536, 6.262, 10.479], [5.745, 8.621, 5.4], [1.545, 6.723, 6.209], [8.191, 1.31, 3.931], [0.258, 3.216, 9.187], [2.779, 10.024, 0.197], [7.406, 1.907, 10.958], [6.145, 5.78, 5.584], [8.36, 8.959, 9.063], [5.482, 6.331, 1.53], [1.583, 3.106, 3.558], [3.25, 9.982, 8.534], [8.377, 10.603, 1.35], [1.502, 4.011, 0.806], [3.992, 3.79, 5.026], [5.538, 10.832, 1.002], [6.009, 10.718, 7.712], [10.128, 3.264, 4.991], [1.641, 0.228, 2.629], [10.848, 7.887, 8.256], [2.864, 4.436, 7.823]], "Sr": [[11.002, 0.336, 10.814]]}}, "run_times": ["melt and quench on the learned potential PET-MAD-S 1.6 (with VASP's single points, to correct its pressure), 6 runs (96 to 98 atoms): 2,840 to 5,039 s each on 4 vCPUs (Intel Xeon).", "r²SCAN+rVV10 relaxation in VASP, 6 runs (96 to 98 atoms): 412 to 1,825 s each on 16 vCPUs (AMD EPYC, Intel Xeon).", "r²SCAN response to a field in VASP, 4 runs (96 to 98 atoms): 1,214 to 3,064 s each on 16 vCPUs (AMD EPYC, Intel Xeon).", "r²SCAN response to a field in VASP (again, by damped steps, as the Born charges had missed their sum rule) (98 atoms): 2,346 s on 16 vCPUs (AMD EPYC).", "r²SCAN+rVV10 force constants in VASP, 4 runs (96 to 98 atoms): 666 to 1,267 s each on 16 vCPUs (AMD EPYC).", "r²SCAN+rVV10 elastic constants in VASP, 6 runs (96 to 98 atoms): 1,026 to 1,507 s each on 16 vCPUs (AMD EPYC, Intel Xeon).", "HSE06 levels in VASP, 4 runs (96 to 98 atoms): 224 to 400 s each on 16 vCPUs (AMD EPYC, Intel Xeon).", "r²SCAN optical spectrum in VASP, 4 runs (96 to 98 atoms): 581 to 1,095 s each on 16 vCPUs (AMD EPYC, Intel Xeon)."]}